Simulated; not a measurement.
{"formula": "YbSe", "space_group": "Fm-3m", "property": "the elastic constants, and the bulk, shear and Young's moduli", "method": {"name": "small strains, starting from the crystal as relaxed in revPBE+D3", "program": "our DFT code", "run_in": "revPBE+D3", "as_run": ["Our DFT code strained the relaxed crystal, in revPBE+D3."], "in_general": "The cell is strained slightly along each independent direction, its atoms are relaxed, and the elastic constants are read from the stresses, in the ground state's own method and magnetic order. The moduli are Hill's means for a dense polycrystal at 0 K. They say how a perfect crystal gives at first, and nothing of when it yields or breaks. Our DFT code, VASP or ABINIT gives the forces and stresses, and our own scripts fit the constants to them. Outside our DFT code they also relax the atoms, and they correct VASP's stress for its cutoff."}, "notes": ["Our DFT code strained the relaxed crystal, in revPBE+D3."], "values": {"bulk_modulus_in_GPa": 57, "shear_modulus_in_GPa": 45, "Young's_modulus_in_GPa": 107}, "structure": {"cell": {"a": 5.73}, "sites": [["Yb", "4a", 0, 0, 0], ["Se", "4b", 0.5, 0.5, 0.5]], "relaxed_in": "revPBE+D3", "starting_structure": "a measured one from the Crystallography Open Database"}, "notes_on_the_results": {"notes": ["Elastic constants in GPa (atoms relaxed under strains of about 2%): C₁₁ = 167, C₁₂ = 2.2, C₄₄ = 29.4.", "A polycrystal, by Hill's mean: bulk modulus 57.3 GPa, shear modulus 45.1 GPa, Young's modulus 107 GPa, Poisson's ratio 0.19."]}, "run_times": {"this_calculation": ["Our DFT code, revPBE+D3 relaxation in a fixed cell for the elastic constants, 2 runs (2 atoms, 20×20×20 k-mesh, 1 step): 5 s each on 16 vCPUs (AMD EPYC)."]}}